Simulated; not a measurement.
{"formula": "Ca2Ag", "space_group": "C2/m", "property": "plasma frequency and Fermi velocity", "method": {"name": "r²SCAN", "program": "The DFT code and BoltzTraP2 26.3.1", "known_error": "In our tests on 28 metals, its plasma frequencies missed the measured ones by 13% in the median and were mostly too high, most of all in the magnets Fe and FeSn, at 1.7 and 2.6 times the measured."}, "notes": ["BoltzTraP2 interpolated the bands from 2254 irreducible k-points. The sums over the Fermi surface are at 300 K, without spin–orbit coupling. The plasma frequency is Drude's, unscreened. All electrons are taken to have one mean free path λ, which isn't calculated. Correlations that make electrons heavier are left out."], "structure": {"cell": {"a": 12.959, "b": 4.113, "c": 8.818, "beta": 125.15}, "sites": [["Ca", "4i", 0.084, 0, 0.3746], ["Ca", "4i", 0.3292, 0, 0.921], ["Ag", "4i", 0.3788, 0, 0.3256]], "relaxed_in": "r²SCAN", "starting_structure": "a calculated one from the Alexandria database"}, "values": {"plasma_frequency_eV": 4.01, "rms_fermi_velocity_1e5_m_per_s": 5.33, "resistivity_times_mean_free_path_1e-16_ohm_m2": 17.6, "lowest_plasma_frequency_eV": 3.59, "highest_plasma_frequency_eV": 4.65, "resistivity_times_mean_free_path_along_best_axis_1e-16_ohm_m2": 13.8, "resistivity_times_mean_free_path_along_worst_axis_1e-16_ohm_m2": 20.8}, "ground_state": {"method": "r²SCAN", "program": "dft", "energy_above_hull_meV_per_atom": 18, "magnetic_order": "none"}, "notes_on_the_results": {"notes": ["The plasma frequency is 4.65 eV at 4° from the normal to the bc plane, 3.71 along b and 3.59 at 4° from c, with a root mean square of 4.01. On their own k-mesh, these sums have 0.70 states per eV and atom at the Fermi level.", "The resistivity times λ is 13.8 × 10⁻¹⁶ Ω m² at 3° from the normal to the bc plane, 20.0 along b and 20.8 at 3° from c, with a harmonic mean of 17.6.", "The remaining notes are on the crystal's structure and ground state.", "Another structure of this formula, one from Alexandria in space group Pnma, lies 7 meV per atom below the crystal."]}, "run_times": {"this_property": ["r²SCAN single point with band energies, 8 runs (6 atoms, 240 k-points): from 7 s (bands at 320 k-points) to 27 s (bands at 1,127 k-points) on 16 vCPUs (Intel Xeon), summing to 1.9 min.", "BoltzTraP2, band interpolation and Boltzmann transport, 4 runs (6 atoms, 6 bands): from 5 s (119 irreducible k-points) to 24 s (2,254 irreducible k-points) on 4 vCPUs (Intel Xeon), summing to 46 s.", "Together these used 34 vCPU-minutes."]}}